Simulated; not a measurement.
{"formula": "LaNi5Si3", "space_group": "Cmcm", "property": "relaxed structure and formation energy", "method": {"name": "r²SCAN", "program": "dft", "known_error": "On alloys and other crystals with few anions or none in our tests, it missed measured formation enthalpies by 0.05 eV per atom and volumes by 1.5% on average. Its competing phases and elements may have used any of our builds. Put on one zero, their energies agreed within 0.13 meV per atom in nine of ten, but about one magnetic run in fifty ended in another state."}, "notes": ["A learned potential took the relaxation's first steps, and DFT finished it. No distortion of lower symmetry was looked for, except any that an order of spins or orbitals brings, so the crystal may be unstable against one.", "The hull is built from a list of measured and predicted phases of these elements, in the same method. Most of those were relaxed by a learned potential and then loosely by DFT, which in a few left the potential's cell as it was.", "In our tests the cohesive energies of 22 transition metals missed by 0.4 eV per atom on average, and a compound carries its elements' errors in proportion.", "The states at the Fermi level are averaged over about 0.1 eV.", "A label such as Ni1 counts that element's sites, in the structure's order.", "The formation energy is relative to double hcp La, ferromagnetic fcc Ni and diamond Si."], "structure": {"cell": {"a": 3.697, "b": 11.688, "c": 11.613}, "sites": [["La", "4c", 0, 0.164, 0.25], ["Ni", "4a", 0, 0, 0], ["Ni", "8f", 0, 0.196, 0.5658], ["Ni", "8f", 0, 0.4496, 0.1455], ["Si", "4c", 0, 0.8898, 0.25], ["Si", "8f", 0, 0.3835, 0.5354]], "relaxed_in": "r²SCAN", "before_relaxation": {"source": "a calculated one from the Alexandria database", "space_group": "Cmcm", "cell": {"a": 3.717, "b": 11.789, "c": 11.696}, "sites": [["La", "4c", 0, 0.1631, 0.25], ["Ni", "4a", 0, 0, 0], ["Ni", "8f", 0, 0.1962, 0.5662], ["Ni", "8f", 0, 0.4494, 0.1456], ["Si", "4c", 0, 0.8887, 0.25], ["Si", "8f", 0, 0.3832, 0.5366]]}}, "values": {"formation_energy_eV_per_atom": -0.698, "energy_above_hull_meV_per_atom": 0, "cohesive_energy_eV_per_atom": 5.28, "band_gap_eV": 0.0, "states_at_fermi_level_per_eV_per_atom": 0.42, "unenhanced_sommerfeld_coefficient_mJ_per_K2_per_mol_of_atoms": 1.0, "density_g_per_cm3": 6.84, "volume_Å3_per_atom": 13.94, "magnetic_order": "none", "dimensions_of_bonding": 3, "is_polar": false, "nearest_neighbours_Å": {"Ni–Si": 2.22, "La–Si": 3.15}, "neighbours": {"La": "7 Si (4 at 3.15, 1 at 3.20 and 2 at 3.22 Å), 14 Ni at 3.27 to 3.69 Å and 2 La at 3.70 Å", "Ni1": "4 Si at 2.33 Å, 6 Ni (2 at 2.41 and 4 at 2.57 Å) and 2 La at 3.48 Å [2 more Si at 3.18 Å]", "Ni2": "4 Si (1 at 2.22, 1 at 2.36 and 2 at 2.38 Å), 5 Ni (1 at 2.41, 2 at 2.68 and 2 at 2.71 Å) and 2 La at 3.27 Å", "Ni3": "4 Si (1 at 2.24, 2 at 2.32 and 1 at 2.33 Å), 5 Ni (1 at 2.43, 2 at 2.57 and 2 at 2.68 Å) and 3 La (2 at 3.34 and 1 at 3.55 Å)", "Si1": "6 Ni (4 at 2.32 and 2 at 2.36 Å) and 3 La (1 at 3.20 and 2 at 3.22 Å) [2 more Ni at 3.18 Å]", "Si2": "7 Ni at 2.22 to 2.38 Å, 1 Si at 2.85 Å and 2 La at 3.15 Å"}, "lowest_mixture_of_other_formulas": [{"formula": "LaNi9Si4", "space_group": "I4/mcm", "share_of_atoms": 0.518, "formation_energy_eV_per_atom": -0.579, "structure_is_from": "the Materials Project"}, {"formula": "LaNi2Si2", "space_group": "I4/mmm", "share_of_atoms": 0.37, "formation_energy_eV_per_atom": -0.778, "structure_is_from": "the Materials Project"}, {"formula": "Ni2Si", "space_group": "Pnma", "share_of_atoms": 0.111, "formation_energy_eV_per_atom": -0.529, "structure_is_from": "the Materials Project"}], "energy_above_that_mixture_meV_per_atom": -51}, "notes_on_the_results": {"notes": ["Learned potentials relaxed some other structures of this formula and put them higher, and DFT didn't calculate them. The nearest is in space group Pnma, and is estimated to lie about 65 meV per atom higher.", "The relaxed crystal is itself among the listed phases, one from Alexandria.", "No lower state came from starting with parallel spins."]}, "run_times": {"relaxation_and_ground_state": ["The learned potential PET-OMat, first guess at the structure, which DFT may not use (18 atoms): 7 s on 4 vCPUs (Intel Xeon).", "r²SCAN single point, 2 runs (18 atoms): 23 s (180 k-points, light settings) and 31 s (48 k-points, spin-polarised) on 4 vCPUs (AMD EPYC).", "r²SCAN single point, 3 runs (18 atoms): from 12 s (180 k-points, spin-polarised, light settings) to 14 s (324 k-points) on 16 vCPUs (AMD EPYC), summing to 39 s.", "r²SCAN relaxation (18 atoms, 180 k-points, 4 steps): 13 s on 16 vCPUs (AMD EPYC).", "r²SCAN single point with band energies (18 atoms, 192 k-points, bands at 147 k-points): 21 s on 16 vCPUs (AMD EPYC).", "Together these used 24 vCPU-minutes."]}}